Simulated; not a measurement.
{"material": "amorphous Fe₄₁Ni₃₀B₂₂Zr₇", "nominal_atomic_percent": {"B": 22.0, "Fe": 41.0, "Ni": 30.0, "Zr": 7.0}, "how_its_cells_were_made": "The learned potential PET-OMat-S 1.0 cooled 4 melts of about 100 atoms (starting temperature 2600 to 2800 K) at 70 to 78 K/ps, with its pressure corrected to DFT's, to 45% of their starting temperature, and then to 300 K in a few ps. VASP, in r²SCAN at one k-point, with collinear spin from a ferromagnetic start, then relaxed each glass's atoms and volume at 0 K. So fast a quench leaves more disorder than a real glass has, and the composition may really crystallise or unmix.", "cell": "Number 1 of 4. One cell's values scatter about the glass's.", "atoms_in_the_cell": {"B": 22, "Fe": 41, "Ni": 30, "Zr": 7}, "structure": {"method": "A learned potential's quench, relaxed in r²SCAN by VASP.", "cubic_cell_side_angstrom": 10.262, "positions_angstrom": {"B": [[5.05, 9.1, 5.45], [0.26, 3.89, 4.25], [8.81, 9.51, 1.86], [0.06, 1.43, 2.58], [7.88, 2.44, 6.85], [6.02, 0.41, 8.52], [9.2, 4.47, 1.51], [4.85, 2.5, 5.71], [3.48, 10.18, 3.07], [8.69, 1.35, 5.55], [1.12, 0.22, 9.13], [9.11, 5.95, 8.14], [7.67, 5.61, 7.05], [0.94, 7.75, 0.87], [2.46, 5.17, 7.12], [9.85, 1.02, 9.66], [1.23, 0.23, 5.53], [5.14, 5.34, 5.13], [8.21, 8.85, 7.23], [1.23, 6.1, 6.17], [2.79, 2.85, 1.53], [3.85, 7.79, 0.49]], "Fe": [[3.49, 8.13, 3.98], [1.23, 3.99, 5.99], [7.83, 8.28, 3.37], [4.38, 5.85, 3.25], [5.51, 9.85, 3.62], [4.2, 1.24, 1.51], [8.84, 1.25, 1.22], [3.75, 8.37, 6.74], [1.57, 8.12, 5.52], [6.74, 1.78, 5.01], [6.39, 7.39, 0.16], [2.1, 7.11, 7.83], [5.0, 3.6, 1.8], [5.11, 0.57, 6.44], [7.99, 1.98, 9.02], [6.72, 9.79, 1.67], [4.22, 4.12, 6.67], [0.66, 5.08, 8.24], [3.15, 10.12, 5.05], [0.33, 1.77, 4.56], [1.38, 1.58, 0.46], [5.64, 6.33, 6.96], [6.08, 1.57, 0.1], [10.05, 7.59, 7.06], [1.44, 6.03, 3.9], [1.8, 4.01, 10.2], [0.64, 3.4, 2.22], [8.66, 2.93, 3.08], [7.83, 7.38, 5.92], [6.56, 4.01, 6.33], [7.14, 9.56, 5.34], [2.91, 9.54, 1.26], [5.7, 7.36, 4.72], [9.58, 9.69, 5.65], [6.0, 8.8, 7.55], [5.09, 9.46, 10.13], [9.83, 3.26, 10.05], [8.5, 0.45, 3.57], [7.65, 0.52, 7.22], [2.45, 3.24, 8.04], [5.8, 2.37, 7.78]], "Ni": [[8.6, 5.48, 10.11], [9.85, 9.68, 8.18], [7.55, 3.4, 0.89], [9.54, 5.49, 6.01], [6.54, 1.83, 2.54], [3.31, 6.17, 5.62], [2.12, 8.77, 9.49], [4.49, 5.9, 0.72], [2.19, 6.43, 10.12], [0.48, 5.83, 1.41], [10.14, 7.3, 9.45], [2.56, 7.23, 2.02], [5.13, 7.92, 2.11], [9.73, 7.38, 4.48], [3.6, 5.19, 8.74], [1.8, 9.82, 7.27], [5.66, 3.75, 4.08], [9.41, 5.28, 3.37], [2.78, 1.86, 6.14], [7.66, 7.17, 8.42], [8.96, 7.6, 1.35], [4.44, 1.62, 3.95], [4.34, 7.43, 8.9], [8.62, 4.02, 7.9], [0.17, 9.55, 0.52], [7.39, 5.46, 4.73], [2.1, 1.34, 2.84], [4.0, 3.09, 9.98], [2.68, 4.85, 1.93], [8.86, 3.39, 5.39]], "Zr": [[2.88, 3.59, 4.1], [0.15, 1.89, 7.38], [3.54, 0.79, 8.78], [0.8, 9.24, 3.13], [7.95, 9.5, 9.72], [6.17, 4.7, 9.23], [6.99, 5.67, 2.18]]}}, "density": {"method": "The volume that VASP's r²SCAN gave after the learned potential's quench.", "known_error": "Against 31 measured amorphous metals it was 3% high on average, and its root-mean-square error in a change was 9%.", "g_per_cm3": 7.57}}